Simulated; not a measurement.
{"formula": "P4O7S", "space_group": "P-1", "property": "Bader charges", "method": {"name": "r²SCAN+rVV10, with Bader's analysis of the density", "program": "our DFT code", "known_error": "In our tests on over 100 crystals, our DFT code's and VASP's mean charges of an element differed by 0.01 e in the median, and by about 0.3 e at most, in perchlorates, where our DFT code's match a calculation with all the electrons."}, "notes": ["Sites are numbered by element in the order of the structure's list, and are given only where an element's atoms differ by 0.05 e or more.", "A Bader charge is not an oxidation state: in a salt it's usually smaller, and in an alloy it also counts how the atoms share the space.", "Our own script averages the atoms' charges, and gives any maximum of the density on a bond between two like atoms of a non-metal or metalloid to those atoms.", "The remaining notes are on the crystal's structure and ground state.", "In a crystal of molecules, the gap in r²SCAN+rVV10 was typically 35 to 45% narrower than by G₀W₀ in our tests."], "values": {"mean_charges_e": {"P": 2.98, "O": -1.56, "S": -0.98}, "charges_of_unlike_sites_e": {"P1": 2.34, "P2": 3.84, "P3": 3.36, "P4": 2.37, "O1": -1.56, "O2": -1.58, "O3": -1.57, "O4": -1.5, "O5": -1.58, "O6": -1.57, "O7": -1.56}, "mean_basin_volumes_Å3": {"P": 8.8, "O": 15.8, "S": 34.5}}, "structure": {"cell": {"a": 6.654, "b": 7.1, "c": 7.942, "alpha": 92.94, "beta": 104.65, "gamma": 94.32}, "sites": [["P", "2i", 0.132, 0.2692, 0.2765], ["P", "2i", 0.2063, 0.0244, 0.8504], ["P", "2i", 0.2387, 0.7493, 0.5907], ["P", "2i", 0.2765, 0.6424, 0.9452], ["O", "2i", -0.0078, 0.7093, 0.5639], ["O", "2i", 0.034, 0.0455, 0.2027], ["O", "2i", 0.0219, 0.6189, 0.8708], ["O", "2i", 0.256, 0.2229, 0.9113], ["O", "2i", 0.2795, 0.9657, 0.6788], ["O", "2i", 0.3078, 0.8798, 0.9844], ["O", "2i", 0.337, 0.6325, 0.7531], ["S", "2i", 0.3409, 0.7116, 0.3925]], "relaxed_in": "r²SCAN+rVV10", "starting_structure": "a calculated one from the Materials Project"}, "ground_state": {"method": "r²SCAN+rVV10", "program": "our DFT code", "energy_above_hull_meV_per_atom": 80, "magnetic_order": "none"}, "run_times": {"this_property": ["Our DFT code, r²SCAN+rVV10 single point with Bader charges (24 atoms, 120 k-points): 35 s on 16 vCPUs (Intel Xeon)."]}}